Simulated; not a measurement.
{"formula": "La8Ge5Se", "space_group": "I-4", "property": "magnetic moments under pressure", "method": {"name": "r²SCAN, from cells of slightly less and more volume with the shape and atoms relaxed, at 0 K", "program": "dft", "known_error": "In our tests of r²SCAN on three strongly magnetic metals, the net moment's fall with pressure was within 12% of the measured one in two of them, but three times too small in YFe₂, and in 29 crystals whose d ln m/d ln V was 1 or more, another meta-GGA found no magnetic order in half, and typically differed by a factor of two in the rest."}, "caution": "Some of these results are doubtful; see the notes after them.", "values": {"log_moment_slope_with_log_volume": null, "hydrostatic_bulk_modulus_GPa": 53.8}, "structure": {"cell": {"a": 9.348, "c": 9.355}, "sites": [["La", "8g", 0.067, 0.3144, 0.9378], ["La", "8g", 0.0703, 0.181, 0.3089], ["Ge", "2a", 0, 0, 0], ["Ge", "8g", 0.1263, 0.248, 0.6244], ["Se", "2c", 0, 0.5, 0.25]], "relaxed_in": "r²SCAN", "starting_structure": "a calculated one from the Alexandria database"}, "ground_state": {"method": "r²SCAN", "program": "dft", "energy_above_hull_meV_per_atom": 27, "magnetic_order": "ferromagnetic", "kind_of_order_is_decided_in_this_method": false}, "notes_on_the_results": {"notes": ["With 2% less and more volume (steps of 0.02 in ln V), and the shape and atoms relaxed, in the same magnetic order, the pressure changes by +1.12 and −1.03 GPa, which is a bulk modulus of 53.8 GPa. Each 1% of volume changes a by 0.33% and c by 0.34%.", "The integral of the spin density's size, which is 0.14 μB per atom, changes by −6.77% when squeezed and by +3.56% when stretched. Those make no single slope, as where the spin state changes. The squeezed side alone gives a d ln m/d ln V of 3.39 and the stretched side 1.78, and neither counts as a result.", "The remaining notes are on the crystal's structure and ground state.", "The magnetic order is undecided, since the lowest states are too close to rank with confidence. DFT often gives a metal weak moments that the real one lacks, so this one's may not be real."]}, "run_times": {"this_property": ["r²SCAN relaxation in a fixed cell, 5 runs (14 atoms, 6×6×6 k-mesh, spin-polarised): from 92 s to 5.4 min (both of those: 3 steps) on 16 vCPUs (Intel Xeon), summing to 15 min."]}}